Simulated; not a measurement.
{"formula": "Ta2Ir2AlSb", "space_group": "I-42d", "property": "relaxed structure and formation energy", "method": {"name": "r²SCAN", "program": "dft", "known_error": "On alloys and other crystals with few anions or none in our tests, it missed measured formation enthalpies by 0.05 eV per atom and volumes by 1.5% on average. Its competing phases and elements may have used any of our builds. Put on one zero, their energies agreed within 0.13 meV per atom in nine of ten, but about one magnetic run in fifty ended in another state."}, "notes": ["A learned potential took the relaxation's first steps, and DFT finished it. No distortion of lower symmetry was looked for, except any that an order of spins or orbitals brings, so the crystal may be unstable against one.", "The values with spin–orbit coupling rest on a further run, with no atom moved. All the others leave it out.", "The hull is built from a list of measured and predicted phases of these elements, in the same method. Most of those were relaxed by a learned potential and then loosely by DFT, which in a few left the potential's cell as it was.", "In our tests the cohesive energies of 22 transition metals missed by 0.4 eV per atom on average, and a compound carries its elements' errors in proportion.", "The formation energy is relative to bcc Ta, fcc Ir, fcc Al and rhombohedral Sb.", "Our list of phases has no other structure of this formula, so none was compared.", "In an intermetallic compound, boride, carbide or silicide of a transition metal, the gap in r²SCAN can be too wide as well as too narrow."], "values": {"formation_energy_eV_per_atom": -0.717, "energy_above_hull_meV_per_atom": 0, "cohesive_energy_eV_per_atom": 6.77, "band_gap_eV": 0.81, "gap_is_direct": true, "least_direct_gap_eV": 0.81, "density_g_per_cm3": 13.06, "volume_Å3_per_atom": 18.97, "magnetic_order": "none", "formation_energy_with_spin_orbit_eV_per_atom": -0.72, "band_gap_with_spin_orbit_eV": 0.76, "least_direct_gap_with_spin_orbit_eV": 0.76, "dimensions_of_bonding": 3, "is_polar": false, "nearest_neighbours_Å": {"Ta–Ir": 2.58, "Ir–Al": 2.62, "Ir–Sb": 2.67}, "neighbours": {"Ta": "4 Ir (2 at 2.58 and 2 at 2.71 Å), 3 Al (1 at 2.99 and 2 at 3.05 Å) and 3 Sb (2 at 3.05 and 1 at 3.12 Å)", "Ir": "4 Ta (2 at 2.58 and 2 at 2.71 Å), 2 Al at 2.62 Å and 2 Sb at 2.67 Å", "Al": "4 Ir at 2.62 Å and 6 Ta (2 at 2.99 and 4 at 3.05 Å)", "Sb": "4 Ir at 2.67 Å and 6 Ta (4 at 3.05 and 2 at 3.12 Å)"}, "lowest_mixture_of_other_formulas": [{"formula": "TaIr3Al2", "space_group": "P4/mmm", "share_of_atoms": 0.5, "formation_energy_eV_per_atom": -0.958, "structure_is_from": "Alexandria"}, {"formula": "Ta3Ir", "space_group": "Pm-3n", "share_of_atoms": 0.21, "formation_energy_eV_per_atom": -0.542, "structure_is_by_analogy": true}, {"formula": "TaSb2", "space_group": "C2/m", "share_of_atoms": 0.204, "formation_energy_eV_per_atom": -0.18, "structure_is_from": "the Materials Project"}, {"formula": "Ta4Ir5Sb5", "space_group": "I-4", "share_of_atoms": 0.086, "formation_energy_eV_per_atom": -0.583, "structure_is_from": "OQMD"}], "energy_above_that_mixture_meV_per_atom": -37}, "structure": {"cell": {"a": 6.105, "c": 12.215}, "sites": [["Ta", "8c", 0, 0, 0.245], ["Ir", "8d", 0.2427, 0.25, 0.125], ["Al", "4a", 0, 0, 0], ["Sb", "4b", 0, 0, 0.5]], "relaxed_in": "r²SCAN", "before_relaxation": {"source": "a calculated one from the Open Quantum Materials Database", "space_group": "I-42d", "cell": {"a": 6.141, "c": 12.28}, "sites": [["Ta", "8c", 0, 0, 0.245], ["Ir", "8d", 0.2423, 0.25, 0.125], ["Al", "4a", 0, 0, 0], ["Sb", "4b", 0, 0, 0.5]]}}, "notes_on_the_results": {"notes": ["No moments survive from a start with parallel spins.", "The band gap is direct, at Γ."]}, "run_times": {"relaxation_and_ground_state": ["The learned potential PET-MAD, first guess at the structure, which DFT may not use (12 atoms): 13 s on 4 vCPUs (AMD EPYC).", "r²SCAN single point, 4 runs (12 atoms): from 11 s (75 k-points) to 30 s (6×6×6 k-mesh) on 4 vCPUs (AMD EPYC), summing to 79 s.", "r²SCAN relaxation (12 atoms, 75 k-points, 6 steps): 27 s on 4 vCPUs (AMD EPYC).", "r²SCAN single point with band energies, 2 runs (12 atoms, 5×5×5 k-mesh): 16 s (bands at 3 k-points) and 36 s (bands at 70 k-points) on 4 vCPUs (AMD EPYC).", "r²SCAN+SOC single point with band energies (12 atoms, 75 k-points, bands at 7 k-points): 13 s on 16 vCPUs (AMD EPYC).", "Together these used 15 vCPU-minutes."]}}